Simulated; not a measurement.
{"formula": "PdPt2AgB", "space_group": "P4/mmm", "property": "optical response and colour of a metal", "method": {"name": "r²SCAN", "program": "dft", "known_error": "In our tests on 21 metals, its reflectance near 633 nm missed the measured one by 4 percentage points in the median, but by 19 to 28 in copper, TiN and AuAl₂, and in an earlier test by 38 in VN."}, "notes": ["The spectrum is that of independent particles, without local fields or spin–orbit coupling. The free electrons' damping isn't calculated, but taken as 0.1 eV. The transitions between bands are smeared by 0.1 eV, and their lifetimes, which would smooth peaks and dips, are left out.", "A reflectance is a flat surface's at normal incidence, and the colour is that of its mirror reflection in daylight. They and ε are means over polarisations. The film is free-standing and has that mean ε, and the sunlight is AM1.5G. The sphere is far smaller than the wavelength, and a value for a range is a mean over photon energy.", "r²SCAN puts the filled d bands of Ag too high, so any transitions from them begin too low, in a true metal by some tenths of an eV.", "The lowest plasmon is taken as the first energy at which ε₁ rises through zero with an ε₂ under 2, or under 5 if that zero is sharp. The strongest peak of energy loss can lie far higher. Over 8 eV ε₁ often grazes zero, so the plasmon can be many eV wide, and another zero could have counted. Its energy hasn't been tested against measurement."], "values": {"unscreened_plasma_energy_of_free_electrons_eV": 2.47, "polarisation_of_plasmon_and_onset": "none, as they are those of the mean ε", "lowest_plasmon_eV": 13.6, "interband_onset_eV": null, "reflectance_percent": {"450 nm": 57, "550 nm": 65, "633 nm": 68, "650 nm": 68}, "permittivity_at_633_nm": {"ε1": -13, "ε2": 27}, "interband_ε2": {"0.5 eV": 34, "0.75 eV": 41, "1 eV": 45, "1.25 eV": 45, "1.5 eV": 46, "2 eV": 26, "3 eV": 8.3, "5 eV": 4.8}, "plasmonic_quality_−ε1/ε2_at_633_nm": 0.46, "colour_CIELAB": {"L*": 84, "a*": 1, "b*": 7, "C*": 7}, "sunlight_absorbed_by_an_opaque_piece_percent": 38, "daylight_through_a_10_nm_film_percent": 22, "width_of_hyperbolic_range_eV": 0.0, "absorption_of_a_small_sphere_in_water_um2_per_um3": {"400 to 700 nm": 19, "700 to 1350 nm": 3.1}, "mean_interband_ε2_from_800_to_2500_nm": 43}, "structure": {"cell": {"a": 4.143, "c": 4.245}, "sites": [["Pd", "1a", 0, 0, 0], ["Pt", "2e", 0, 0.5, 0.5], ["Ag", "1c", 0.5, 0.5, 0], ["B", "1b", 0, 0, 0.5]], "relaxed_in": "r²SCAN", "starting_structure": "a calculated one from the Alexandria database"}, "ground_state": {"method": "r²SCAN", "program": "dft", "energy_above_hull_meV_per_atom": 75, "magnetic_order": "none"}, "notes_on_the_results": {"notes": ["The mean ε₁ first rises through zero at 0.34 eV, but with an ε₂ of 54 that is too damped to count as a plasmon. The lowest zero that is sharp, or has little loss, is the plasmon at 13.60 eV.", "Up to 8 eV, the mean ε₂ of the transitions between bands has local peaks of 47 at 1.4 eV and 6.7 at 6.9 eV. It is already over 1 at 0.3 eV, the lowest energy that is looked at, so no onset is given. A clear window, in which it stays under 1 just above the plasmon, is looked for only where the plasmon lies under 5 eV.", "At 633 nm, depending on the polarisation, it reflects 69% across c and 65% along c, a contrast of 4 points.", "The absorption of a small sphere of it in water has no strong, clear peak between 0.5 and 5 eV, but rises to 70 μm² per μm³ by 5 eV. The sphere's plasmon needs ε₁ near −3.5 and a small ε₂.", "From 3.92 eV to 4.87 eV, ε₁ is negative for one polarisation and positive for another, and that is the widest of several such stretches. But to count as hyperbolic it has to be larger in size than ε₂ in both, and no such range is 0.05 eV wide. Within that stretch it comes nearest at 4.40 eV, where ε is −2.0 + 6.0i across c and 1.8 + 6.3i along c."]}, "run_times": {"this_property": ["r²SCAN single point with independent-particle optics (5 atoms, 810 k-points, 405-point k-mesh for the optics, 78 bands, k·p interpolation between the k-points): 41 s on 4 vCPUs (Intel Xeon)."]}}